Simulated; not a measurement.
{"formula": "Y6CuAl5", "space_group": "Cmmm", "property": "orbital make-up of the electronic states", "method": {"name": "r²SCAN, with Löwdin's projections of the states", "program": "our DFT code", "known_error": "In our tests on 61 crystals, our DFT code and VASP agreed within 0.05 eV on a centre and 1 point on a share nine times in ten, but another choice of orbitals often changes a share by 10 to 60% of itself, and typically moves a centre by 0.1 eV, or by 0.3 for an early metal's d and 0.7 for a metal's p."}, "notes": ["Our DFT code projects the states on free atoms' orbitals, made orthogonal by Löwdin's method, and our own script averages over energy, so counts and shares are approximate.", "A shell's centre is the mean energy of the middle 80% of its filled states, over all its element's atoms, and its marks are the means around their 10% and 90% points. Its count includes its share of the bonds, so a formally empty shell has one too.", "Energies are from the Fermi level, and states are counted down to −12 eV, or −17 for Y 4d and Al 3p. A shell may have gaps between its marks, so its centre is a mean and needn't be a level. Weight in a distant band can pull a mark far out, and the centre too.", "Densities of states are of both spins, and are converged to about 5%, except beside narrow peaks and in dips. Those at the Fermi level are averaged over about 0.1 eV, so beside a steep edge they take in its tail.", "The rest of the states lies in shells that aren't named, such as most elements' outer s, or in no orbital, as between the atoms. Most metals' empty p shells aren't projected on, so their neighbours' counts and shares take in part of that weight.", "The d shell of Y is wide enough to take in part of the neighbours' states, so its weight in the filled states and at the Fermi level can be too high."], "values": {"filled_shells": {"Y 4d": {"electrons_per_atom": 2.2, "centre_eV": -1.97, "lower_mark_eV": -4.9, "upper_mark_eV": -0.3}, "Cu 3d": {"electrons_per_atom": 9.7, "centre_eV": -2.78, "lower_mark_eV": -3.0, "upper_mark_eV": -2.2}, "Al 3p": {"electrons_per_atom": 2.2, "centre_eV": -2.04, "lower_mark_eV": -4.7, "upper_mark_eV": -0.6}}, "states_at_the_fermi_level_per_eV_per_atom": 0.45, "mean_states_per_eV_per_atom_in_ranges_from_the_fermi_level": {"−1.5 to 0 eV": 0.59, "−0.3 to 0 eV": 0.59, "0 to 0.3 eV": 0.42, "0 to 1.5 eV": 0.78}, "shares_at_the_fermi_level_percent": {"Y 4d": 68, "Al 3p": 19, "Cu 3d": 3, "the rest": 9}, "states_at_the_fermi_level_per_eV_per_atom_of_its_element": {"Y 4d": 0.61, "Cu 3d": 0.19, "Al 3p": 0.2}}, "structure": {"cell": {"a": 5.072, "b": 15.216, "c": 7.189}, "sites": [["Y", "4k", 0, 0, 0.2437], ["Y", "8n", 0, 0.3367, 0.2466], ["Cu", "2b", 0.5, 0, 0], ["Al", "2c", 0.5, 0, 0.5], ["Al", "4i", 0, 0.1669, 0], ["Al", "4j", 0, 0.1685, 0.5]], "relaxed_in": "r²SCAN", "starting_structure": "a calculated one from the Alexandria database"}, "ground_state": {"method": "r²SCAN", "program": "our DFT code", "energy_above_hull_meV_per_atom": 48, "magnetic_order": "none"}, "notes_on_the_results": {"notes": ["Within 1.5 eV of the Fermi level the density of states, per eV and atom and averaged over about 0.1 eV, is highest (1.33) at +1.10 eV. Within 1.5 eV of the Fermi level it is lowest (0.34) at +0.45 eV."]}, "run_times": {"this_property": ["Our DFT code, r²SCAN single point with density of states (12 atoms, 320 k-points, 1,764-point k-mesh for the density of states): 33 s on 16 vCPUs (AMD EPYC)."]}}